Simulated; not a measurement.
{"formula": "La12Ru6Sn", "space_group": "Im-3", "property": "Mössbauer parameters", "of": {"nucleus": "119Sn"}, "method": {"name": "r²SCAN", "program": "dft", "known_error": "In our tests its isomer shifts missed 27 measured ones by 0.12 mm/s on average, and its splittings were typically a quarter off, and too large for tin(II)."}, "notes": ["The parameters are for atoms at rest. Velocities are for the γ ray of 23.87 keV.", "The isomer shift is against CaSnO₃ or SnO₂, from the density at the nucleus by a straight line that is fitted to the measured shifts of 27 sites. How well it ranks similar crystals hasn't been tested.", "The values leave out spin–orbit coupling."], "structure": {"cell": {"a": 10.304}, "sites": [["La", "24g", 0, 0.1949, 0.3115], ["Ru", "12e", 0.1334, 0, 0.5], ["Sn", "2a", 0, 0, 0]], "relaxed_in": "r²SCAN", "starting_structure": "a calculated one from the Alexandria database"}, "values": {"sites": {"Sn": {"isomer_shift_mm_per_s": 2.08, "quadrupole_splitting_mm_per_s": 0}}}, "ground_state": {"method": "r²SCAN", "program": "dft", "energy_above_hull_meV_per_atom": 86, "magnetic_order": "none"}, "notes_on_the_results": {"notes": ["By Löwdin's projections, Sn's valence shell holds 1.54 s and 3.02 p electrons. These counts move charge from anions to cations, so they compare only between sites with like neighbours, and to about 0.03 electron. In a few test crystals an s electron was worth about +3.6 mm/s of shift, and a p electron −0.4."]}, "run_times": {"this_property": ["r²SCAN single point with electric field gradients, 2 runs (19 atoms): 14 s (6×6×6 k-mesh) and 19 s (7×7×7 k-mesh) on 16 vCPUs (Intel Xeon).", "r²SCAN single point (19 atoms, 6×6×6 k-mesh): 21 s on 16 vCPUs (Intel Xeon).", "Together these used 14 vCPU-minutes."]}}